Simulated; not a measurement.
{"formula": "WB", "space_group": "I4_1/amd", "property": "relaxed structure and ground state", "method": {"name": "LDA", "program": "dft", "in_general": "The crystal is relaxed with density functional theory in a plane-wave PAW code, using LDA, the local density approximation, with spin. DFT starts from a learned potential's guess (PET-MAD or PET-OMat) where that lies near the starting structure, and from the starting structure too where the guess goes far. A few collinear magnetic orders are tried wherever a moment survives, and the relaxation keeps the starting symmetry unless such an order lowers it. All this is at 0 K, for perfectly ordered crystals, without zero-point energy, spin–orbit coupling, a Hubbard U or long-range dispersion forces.", "caveats": ["Its PAW files were made for PBE, and in tests two programs' LDA formation energies typically differed by 0.01 eV per atom, and by 0.02 in oxides."]}, "structure": {"origin_choice": 2, "cell": {"a": 3.101, "c": 16.772}, "sites": [["W", "8e", 0, 0.25, 0.072], ["B", "8e", 0, 0.25, 0.219]], "relaxed_in": "LDA", "starting_structure": "a measured one from the Crystallography Open Database", "before_relaxation": {"space_group": "I4_1/amd", "origin_choice": 2, "cell": {"a": 3.115, "c": 16.93}, "sites": [["W", "8e", 0, 0.25, 0.072], ["B", "8e", 0, 0.25, 0.227]]}}, "values": {"volume_Å3_per_atom": 10.08, "density_g_per_cm3": 16.03, "formation_energy_eV_per_atom": -0.423, "band_gap_eV": 0.0, "magnetic_order": "none"}, "measured": ["Measured at an unlisted temperature: a = 3.115 Å and c = 16.930 Å (Wyckoff, Crystal Structures, volume 1, 1963; COD 9008954). The relaxed volume is 1.8% smaller. In the measured cell, the relaxed fractional coordinates put every atom within 0.14 Å of its measured place. One B atom's 2 nearest B in the measured crystal lie at a mean of 1.74 Å, and in the relaxed one the same atoms lie at a mean of 1.87 Å. Either the calculation or the measurement may be at fault, since published coordinates are often much less sure than the cell."], "notes_on_the_results": {"notes": ["Relaxed WB: space group I4_1/amd, 8 atoms in the primitive cell, 10.08 Å³ per atom, 16.03 g/cm³", "Neighbours: W has 7 B (4 at 2.30, 2 at 2.32 and 1 at 2.47 Å) and 10 W (4 at 2.82, 2 at 2.87 and 4 at 3.10 Å). B has 2 B at 1.87 Å (112° apart) and 7 W (4 at 2.30, 2 at 2.32 and 1 at 2.47 Å).", "Formation energy: −0.423 eV per atom, from bcc W (space group Im-3m) and α-rhombohedral B (space group R-3m).", "Magnetism: no moments. No lower state came from starting with parallel spins.", "Band gap (LDA): none, so it is a metal. The density of states at the Fermi level, averaged over about 0.1 eV, is 0.29 per eV per atom."]}, "run_times": {"this_calculation": ["LDA single point, 5 runs (8 atoms): from 6 s (128 k-points, spin-polarised) to 9 s (1,024 k-points) on 4 vCPUs (Intel Xeon), summing to 37 s.", "LDA relaxation (8 atoms, 576 k-points, 7 steps): 13 s on 4 vCPUs (Intel Xeon).", "LDA single point with band energies (8 atoms, 675 k-points, bands at 255 k-points): 13 s on 4 vCPUs (Intel Xeon).", "Together these used 4.2 vCPU-minutes."]}}